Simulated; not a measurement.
{"formula": "CsK2BS3", "space_group": "Pmmn", "property": "relaxed structure and formation energy", "method": {"name": "r²SCAN+rVV10", "program": "dft"}, "notes": ["A learned potential took the relaxation's first steps, and DFT finished it. No distortion of lower symmetry was looked for, except any that an order of spins or orbitals brings, so the crystal may be unstable against one.", "The hull is built from a list of measured and predicted phases of these elements, in the same method. Most of those were relaxed by a learned potential and then loosely by DFT, which in a few left the potential's cell as it was.", "A label such as S1 counts that element's sites, in the structure's order.", "Our list of phases has no other structure of this formula, so none was compared.", "The gap in r²SCAN+rVV10 is typically 20 to 30% too narrow, by our tests."], "structure": {"origin_choice": 2, "cell": {"a": 7.397, "b": 7.825, "c": 7.376}, "sites": [["Cs", "2a", 0.25, 0.25, 0.0694], ["K", "4e", 0.25, 0.5273, 0.6141], ["B", "2b", 0.25, 0.75, 0.2014], ["S", "2b", 0.25, 0.75, 0.9552], ["S", "4f", 0.536, 0.25, 0.6723]], "relaxed_in": "r²SCAN+rVV10", "before_relaxation": {"source": "a calculated one, made by putting other elements into a structure from the Materials Project or the Crystallography Open Database and relaxing it with the learned potential PET-OMat", "space_group": "Pmmn", "origin_choice": 2, "cell": {"a": 7.41, "b": 8.211, "c": 7.509}, "sites": [["Cs", "2a", 0.25, 0.25, 0.0535], ["K", "4e", 0.25, 0.5302, 0.6215], ["B", "2b", 0.25, 0.75, 0.2093], ["S", "2b", 0.25, 0.75, 0.9659], ["S", "4f", 0.5369, 0.25, 0.664]]}}, "values": {"formation_energy_eV_per_atom": -1.207, "energy_above_hull_meV_per_atom": 43, "cohesive_energy_eV_per_atom": 3.8, "band_gap_eV": 2.9, "gap_is_direct": false, "least_direct_gap_eV": 3.18, "density_g_per_cm3": 2.47, "volume_Å3_per_atom": 30.49, "magnetic_order": "none", "dimensions_of_bonding": 3, "is_polar": false, "nearest_neighbours_Å": {"B–S": 1.82, "K–S": 3.06, "Cs–S": 3.61}, "neighbours": {"Cs": "6 S (2 at 3.61, 2 at 3.70 and 2 at 4.00 Å) and 2 K at 4.00 Å [4 more S at 4.63 Å]", "K": "5 S (3 at 3.06 and 2 at 3.16 Å) [distorted KS₅ square pyramid]", "B": "3 S (1 at 1.82 and 2 at 1.84 Å)", "S1": "1 B at 1.82 Å, 2 K at 3.06 Å and 4 Cs (2 at 3.70 and 2 at 4.00 Å)", "S2": "1 B at 1.84 Å, 4 K (2 at 3.06 and 2 at 3.16 Å) and 1 Cs at 3.61 Å"}, "shortest_distances_of_other_pairs_Å": {"K–K": 3.48, "K–B": 3.51, "Cs–B": 4.03}, "lowest_mixture_of_other_formulas": [{"formula": "K3BS3", "space_group": "P2_1/c", "share_of_atoms": 0.667, "formation_energy_eV_per_atom": -1.236, "structure_is_from": "the Materials Project"}, {"formula": "Cs3BS3", "space_group": "P2_1/c", "share_of_atoms": 0.333, "formation_energy_eV_per_atom": -1.277, "structure_is_from": "the Materials Project"}], "energy_above_that_mixture_meV_per_atom": 43}, "notes_on_the_results": {"notes": ["The formation energy is relative to bcc Cs, bcc K, α-rhombohedral B and orthorhombic S₈.", "No moments survive from a start with parallel spins.", "The band gap is indirect, from the zone-boundary point k = (0, 0, 0.5) to Γ. The least direct gap lies at Γ. Here k is in the reciprocal axes of the conventional cell."], "on_the_method": {"known_error": "On compounds with a large volume per atom in our tests, it missed measured formation enthalpies by 0.06 eV per atom and volumes by 1.7% on average. Its competing phases and elements may have used any of our builds. Put on one zero, their energies agreed within 0.13 meV per atom in nine of ten, but about one magnetic run in fifty ended in another state."}}, "run_times": {"relaxation_and_ground_state": ["The learned potential PET-MAD, first guess at the structure, which DFT may not use (14 atoms): 9 s on 4 vCPUs (AMD EPYC).", "r²SCAN+rVV10 single point, 2 runs (14 atoms): 7 s (3×3×3 k-mesh, spin-polarised) and 12 s (96 k-points) on 4 vCPUs (AMD EPYC).", "r²SCAN+rVV10 relaxation (14 atoms, 3×3×3 k-mesh, 7 steps): 21 s on 4 vCPUs (Intel Xeon 6975P-C).", "r²SCAN+rVV10 single point with band energies, 2 runs (14 atoms, 3×3×3 k-mesh): 10 s (bands at 8 k-points) and 14 s (bands at 35 k-points) on 4 vCPUs (Intel Xeon 6975P-C).", "Together these used 4.9 vCPU-minutes."]}}